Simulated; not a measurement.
{"material": "amorphous La₅₉Nb₄₁ oxide", "nominal_atomic_percent": {"La": 20.27, "Nb": 14.09, "O": 65.64}, "how_its_cells_were_made": "The learned potential PET-MAD-S 1.6 cooled 6 melts of about 99 atoms (starting temperature 3600 to 4300 K) at 79 to 94 K/ps, with its pressure corrected to DFT's, to 45% of their starting temperature, and then to 300 K in a few ps. VASP, in r²SCAN+rVV10 without spin, then relaxed each glass's atoms and volume at 0 K. Springs kept the hot anions from pairing. So fast a quench leaves more disorder than a real glass has, and the composition may really crystallise or unmix.", "cell": "Number 4 of 6. One cell's values scatter about the glass's.", "atoms_in_the_cell": {"La": 20, "Nb": 14, "O": 65}, "structure": {"method": "A learned potential's quench, last relaxed in r²SCAN+rVV10 by our DFT code.", "cubic_cell_side_angstrom": 11.445, "positions_angstrom": {"La": [[4.15, 6.19, 2.54], [5.51, 0.54, 10.4], [9.99, 7.43, 5.69], [6.12, 9.04, 4.35], [8.77, 9.05, 1.69], [10.28, 5.74, 0.48], [0.76, 10.46, 0.9], [9.16, 1.74, 10.39], [8.5, 8.71, 8.87], [0.13, 5.19, 8.3], [3.38, 1.65, 2.13], [6.15, 7.44, 11.2], [8.07, 5.23, 3.15], [4.05, 4.1, 8.84], [3.5, 6.54, 6.04], [0.58, 4.59, 4.65], [8.99, 2.82, 5.91], [0.17, 0.55, 7.63], [4.62, 0.97, 6.78], [2.6, 9.89, 4.63]], "Nb": [[5.24, 3.64, 4.67], [2.05, 6.91, 11.06], [1.02, 1.34, 4.53], [4.09, 9.55, 1.42], [0.79, 7.49, 2.94], [0.41, 8.8, 9.16], [5.03, 9.13, 7.7], [1.01, 2.59, 10.5], [6.97, 1.18, 2.69], [9.85, 10.93, 4.27], [9.84, 2.43, 2.1], [7.02, 4.35, 11.28], [8.09, 0.12, 7.5], [6.81, 6.11, 6.36]], "O": [[8.64, 6.8, 1.67], [5.66, 1.38, 1.38], [4.24, 3.76, 3.1], [5.31, 5.61, 4.53], [4.46, 1.94, 8.9], [2.49, 2.66, 0.17], [10.5, 1.52, 3.69], [4.67, 10.18, 5.93], [1.19, 9.95, 7.98], [0.09, 2.37, 5.9], [5.35, 5.42, 7.36], [7.43, 10.9, 3.14], [8.43, 1.16, 1.32], [10.66, 9.73, 10.16], [8.79, 3.7, 0.78], [2.5, 5.7, 9.77], [2.24, 8.86, 2.2], [4.44, 10.55, 2.98], [5.35, 9.83, 0.08], [1.8, 8.8, 10.56], [8.07, 2.67, 3.36], [1.58, 5.42, 6.64], [0.36, 0.9, 10.03], [0.72, 8.44, 4.55], [4.69, 10.75, 8.57], [1.63, 0.17, 3.06], [11.14, 8.25, 1.52], [3.09, 11.05, 0.68], [6.09, 8.26, 9.01], [0.0, 10.99, 5.22], [8.08, 8.7, 11.04], [1.61, 3.1, 8.82], [8.75, 0.48, 5.46], [7.11, 4.24, 5.49], [8.19, 6.65, 7.44], [11.11, 1.93, 0.84], [9.5, 1.74, 8.02], [1.76, 2.77, 3.64], [7.07, 10.01, 7.15], [9.12, 9.23, 4.39], [11.02, 3.86, 10.38], [2.33, 0.7, 5.75], [1.38, 6.12, 1.17], [8.11, 5.65, 10.54], [5.42, 5.03, 10.51], [10.31, 10.72, 2.41], [10.2, 4.97, 6.16], [5.65, 8.18, 2.13], [7.77, 6.88, 4.78], [3.93, 8.01, 4.29], [10.36, 4.13, 2.72], [10.77, 6.47, 3.59], [5.71, 1.77, 4.19], [3.44, 8.22, 7.65], [5.78, 7.74, 6.31], [6.37, 5.03, 1.53], [7.75, 0.03, 9.42], [3.75, 7.51, 0.41], [4.1, 3.34, 6.04], [10.82, 7.68, 7.95], [2.07, 6.15, 3.7], [0.19, 6.85, 10.22], [7.01, 2.64, 10.43], [6.94, 1.55, 6.97], [9.71, 10.49, 7.58]]}}, "density": {"method": "The volume that VASP's r²SCAN+rVV10 gave after the learned potential's quench.", "known_error": "It was 4% from the measured density (root mean square) in 45 oxide glasses and dense films.", "g_per_cm3": 5.67}, "thermal_conductivity": {"method": "Calculated by the harmonic theory of Allen and Feldman, in r²SCAN+rVV10 without spin, by our plane-wave PAW DFT code. That relaxed the cell's atoms again at its volume, to 0.003 eV/Å, and found its force constants by perturbation theory, at 500 eV and Γ. They were interpolated to 4×4×4 wavevectors, with the long-ranged forces of the Born charges. A mode's diffusivity sums its couplings to the others by the heat flux, and we gave that sum's delta function a Gaussian's standard deviation of 0.94 meV, which is four spacings of the lower half of the modes. The modes have Bose–Einstein statistics, and the structure is frozen at every temperature. Anharmonicity, the long free paths of sound waves, any electrons' heat and a film's interfaces are left out.", "known_error": "It usually reads low, and it failed its check on films. For about 55 bulk oxide glasses at room temperature, it gave a median 0.8 of the measured value, and 0.65 to 1.1 for eight in ten. About a quarter of those were measured as diffusivities, which we multiplied by our own heat capacities. For 19 oxide and nitride films the median was 0.8 too, but that range was 0.5 to 1.6, and it predicted the changes between one laboratory's films no better than assuming none. In–Zn and In–Ga–Zn oxides read 0.45 to 0.75, and no oxide of Hf or Zr could be checked. Other temperatures are nearly unchecked, and the cold values can be much lower still, as Si₃N₄'s was at 100 K.", "cautions": ["Some of these results are doubtful; see the notes after them."], "at_300_k_w_per_m_k": 0.689, "along_x_y_and_z_at_300_k_w_per_m_k": [0.673, 0.724, 0.67], "by_temperature_w_per_m_k": {"100 K": 0.38, "150 K": 0.5, "200 K": 0.586, "250 K": 0.646, "300 K": 0.689, "400 K": 0.743, "500 K": 0.773, "600 K": 0.79}, "notes_on_the_results": {"cautions": ["In this cell, some interpolated modes away from Γ are imaginary, and are left out."]}}, "dielectric_response": {"method": "Perturbation theory in r²SCAN+rVV10 by our DFT code, on a shifted 2×2×2 mesh, with the ions' part from the harmonic modes at Γ. One soft mode can dominate that part in a cell.", "known_error": "These weren't themselves checked against measurements. In 356 oxide cells both constants were a median 2% above those of a method in VASP, whose static constant erred by about 25% against measured oxides. That one was 1.6 to 1.8 times too high for five of nine films with much La or Zr, and only 0.4 to 0.6 of the four highest measured constants, those of Nb₂O₅, SrTa₂O₆, LaLuO₃ and a bismuth borate.", "electronic_dielectric_constant": 4.3, "static_dielectric_constant": 23.4, "mean_born_charges_e": {"La": 4.28, "Nb": 5.33, "O": -2.47}}, "run_times": ["r²SCAN+rVV10 relaxation, perturbation theory with a field and Allen–Feldman sums in our DFT code (99 atoms): 647 s on 16 vCPUs (AMD EPYC)."]}